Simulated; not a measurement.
{"title": "The resistivity that dilute C adds to Mo3Al", "method": "Plane-wave PAW DFT in our DFT code, at 570 eV with a Fermi–Dirac smearing of 0.1 eV. In a small cell of 64 sites, r²SCAN relaxed each defect from one or more shaken starts with no symmetry, and the lowest end was searched for lower electronic and magnetic states in each functional but LAK, which is run without spin, and only where r²SCAN finds no moment. A moment that gains under 0.01 eV is dropped. That form, and up to two within 0.2 eV of it, were then relaxed with their symmetry held in a large cell of 216 sites at the crystal's own lattice, which chose between them. The resistivity is that of a lone defect in the infinite metal, to all orders in the large cell's self-consistent potential (on 3×3×3 k-points), and is averaged over its equivalent sites and orientations. One at.% is one defect for each 100 of the crystal's atoms. PBEsol, RPBE and LAK take the same structure, scaled to their own volume of the crystal. It's the cold, dilute limit, with no phonons, clusters or Kondo effect, and with no spin–orbit coupling unless that is named.", "our tests": "In our r²SCAN tests on about ten symmetric defects in six good metals, a denser mesh or a smearing of 0.04 eV changed the resistivity by at most 2%, and a cell of half the size by at most 4% (or 5% for one very weak scatterer). On 28 impurities' places, about twice as many fresh starts of the same kinds found nothing lower by more than about 0.01 eV, but other kinds of start often did. The functionals' spread is no bound on the error. Every guest between the sites also had a separate search, which began with it in a host atom's place. That found a lower form for about one in twelve, all in compounds, and their records give that form or tell of it. About half of all the guests between the sites also had a wider search in VASP, which led to a form lower than ours for about 4% of them, so some of the rest probably have one too. Where H, B, C, N, O, F, P, S, Cl or Ar stands for a host atom, it was also searched from farther off that site. That found a lower form or pair at about one site in five, as their records say. Other guests had that search only in a few roomy hosts. About 600 of the searched sites also had a wider search in VASP, which led to a still lower form or pair at about 4% of them, so some of the rest probably have one too.", "lab check": "This method passed its lab check on elemental metals. The main method differed from the measured residual resistivities of 67 solutes and vacancies, in 12 elemental metals, by 30% on average, where our limit for passing is 35%. The 6 vacancies were off by a factor of 1.6 on average (5 too high), and the 12 solutes in cobalt by a factor of 1.6 on average (11 too low). The worst was a magnetic solute, too low by a factor of 4.9 in r²SCAN, but within a quarter in three other functionals. The main method differed from 6 less certain values, among them Ru's only two, by a factor of 2.3 on average. We found no measurement for Rh, Ir or a compound.", "host": {"formula": "Mo3Al", "structure": "A15", "space group": "Pm-3n (223)", "a, b and c in r²SCAN, Å": [4.947, 4.947, 4.947]}, "defects": [{"defect": "C between the sites", "the added resistivity in the dilute limit, in µΩ·cm per at.%, as a mean over directions": {"r²SCAN": 21.3, "PBEsol": 19.8, "RPBE": 20.9, "LAK": 23.8}, "the methods' range, as % of their mean": 19, "that resistivity from the small cell, in r²SCAN": {"relaxed": 22.1}, "the relaxed defect, in r²SCAN": {"nearest atoms' distances from it, Å (and those of their sites in the perfect crystal)": ["2 Mo at 1.89 (1.52)", "2 Al at 2.26 (2.29)", "2 Mo at 2.33 (2.37)"], "largest move of a host atom, Å": 0.37, "swelling of the crystal at a fixed number of sites, Å³, from the stress": 9.9}, "search": {"starts": 5, "of which ended in this form": 4, "next lowest ends, in r²SCAN": [{"eV higher, in the small cell": 0.73, "nearest atoms": {"Al": 1, "Mo": 2}, "shortest distance, Å": 1.83}]}}, {"defect": "C bound to a vacancy on the Al site", "the added resistivity in the dilute limit, in µΩ·cm per at.%, as a mean over directions": {"r²SCAN": 14.7, "PBEsol": 12.8, "RPBE": 14.2, "LAK": 17.1}, "the methods' range, as % of their mean": 29, "that resistivity from the small cell, in r²SCAN": {"relaxed": 13.6, "with the host's atoms left on their sites": 13.3}, "the relaxed defect, in r²SCAN": {"nearest atoms' distances from it, Å (and those of their sites in the perfect crystal)": ["3 Mo at 2.20 (2.23)", "3 Mo at 2.61 (2.67)"], "largest move of a host atom, Å": 0.08, "distance from the site's middle, Å": 0.76, "swelling of the crystal at a fixed number of sites, Å³, from the stress": -5.5, "Bader charge, e": -1.24, "host atoms' median Bader charges, e": {"Al": 1.17, "Mo": -0.39}}, "search": {"starts": 6, "of which ended in this form": 2, "next lowest ends, in r²SCAN": [{"eV higher, in the large cell": 0.0, "nearest atoms": {"Mo": 6}, "shortest distance, Å": 2.11}, {"eV higher, in the small cell": 1.88, "nearest atoms": {"Mo": 7}, "shortest distance, Å": 1.98}]}, "doubts": ["Some of these results are doubtful; see the notes after them."], "notes_on_the_results": {"doubts": ["Another form lies within 0.04 eV, and may be the real one."]}}, {"defect": "C bound to a vacancy on the Mo site", "the added resistivity in the dilute limit, in µΩ·cm per at.%, as a mean over directions": {"r²SCAN": 39.0, "PBEsol": 38.9, "RPBE": 38.9, "LAK": 38.6}, "the methods' range, as % of their mean": 1, "that resistivity from the small cell, in r²SCAN": {"relaxed": 40.7, "with the host's atoms left on their sites": 44.3}, "the relaxed defect, in r²SCAN": {"nearest atoms' distances from it, Å (and those of their sites in the perfect crystal)": ["1 Mo at 2.06 (1.95)", "1 Mo at 2.19 (2.44)", "1 Al at 2.24 (2.26)", "1 Al at 2.28 (2.31)", "1 Mo at 2.37 (2.45)", "1 Mo at 2.54 (2.58)"], "largest move of a host atom, Å": 0.28, "distance from the site's middle, Å": 1.11, "swelling of the crystal at a fixed number of sites, Å³, from the stress": -3.7, "Bader charge, e": -1.65, "host atoms' median Bader charges, e": {"Al": 1.17, "Mo": -0.39}}, "search": {"starts": 6, "of which ended in this form": 4, "next lowest ends, in r²SCAN": [{"eV higher, in the small cell": 1.27, "nearest atoms": {"Mo": 3, "Al": 3}, "shortest distance, Å": 2.03}]}}], "where it sits": {"about": "Each place's energy over the lowest one's, in eV, with any host atom that it replaces returned to the crystal. Vibrations are left out, and this doesn't say how much dissolves. The energies depend on the host's chemical potentials, and are given at the two outer bounds, where one of its own point defects costs nothing. A compound that forms a second phase first can stop an eV or more short of either. A functional is left out if those defects lack it, or if in it they would form by themselves. A place that is lowest at both bounds is lowest at any composition, and otherwise these don't settle it.", "at the bound that is rich in Mo": {"between the sites": {"r²SCAN": 0.0, "PBEsol": 0.0, "RPBE": 0.0}, "bound to a vacancy on the Al site": {"r²SCAN": 0.15, "PBEsol": 0.09, "RPBE": 0.29}, "bound to a vacancy on the Mo site": {"r²SCAN": 1.94, "PBEsol": 1.84, "RPBE": 1.79}}, "at the bound that is rich in Al": {"between the sites": {"r²SCAN": 0.0, "PBEsol": 0.0, "RPBE": 0.0}, "bound to a vacancy on the Al site": {"r²SCAN": 2.22, "PBEsol": 2.13, "RPBE": 2.17}, "bound to a vacancy on the Mo site": {"r²SCAN": 1.25, "PBEsol": 1.16, "RPBE": 1.17}}, "halfway between those": {"between the sites": {"r²SCAN": 0.0, "PBEsol": 0.0, "RPBE": 0.0}, "bound to a vacancy on the Al site": {"r²SCAN": 1.19, "PBEsol": 1.11, "RPBE": 1.23}, "bound to a vacancy on the Mo site": {"r²SCAN": 1.6, "PBEsol": 1.5, "RPBE": 1.48}}}, "series": ["The resistivity of C between the sites in conductors for wiring", "The resistivity of foreign atoms between the sites of Mo3Al", "The resistivity of C in place of an atom in conductors for wiring", "The resistivity of foreign atoms on the Al site of Mo3Al", "The resistivity of foreign atoms on the Mo site of Mo3Al"], "structures, in r²SCAN": {"crystal": {"primitive vectors, Å": [[4.9469, 0.0, 0.0], [0.0, 4.9469, 0.0], [0.0, 0.0, 4.9469]], "atoms, Å": ["Al 0 0 0", "Al 2.4735 2.4735 2.4735", "Mo 1.2367 0 2.4735", "Mo 3.7102 0 2.4735", "Mo 0 2.4735 1.2367", "Mo 0 2.4735 3.7102", "Mo 2.4735 3.7102 0", "Mo 2.4735 1.2367 0"], "supercell, in primitive vectors": [[3, 0, 0], [0, 3, 0], [0, 0, 3]]}, "C between the sites": {"place in the crystal, Å": [1.237, 1.8, 0.673], "nearest atoms, from there": ["C 0 0 0", "Mo -1.532 0.844 0.706", "Mo 1.532 -0.706 -0.844", "Al -1.214 -1.78 -0.695", "Al 1.214 0.695 1.78", "Mo 1.19 1.88 -0.696", "Mo -1.19 0.696 -1.88", "Mo 0 -1.736 1.736", "Mo -1.3 0.71 3.116", "Mo 1.3 -3.116 -0.71", "Al 1.269 0.659 -3.194", "Al -1.269 3.194 -0.659", "Mo 2.5 -1.806 1.773", "Mo -2.5 -1.773 1.806", "Mo 0.035 -1.834 -3.183", "Mo -0.035 3.183 1.834", "Mo 3.734 0.648 0.547", "Mo -3.734 -0.547 -0.648", "Mo 3.756 0.66 -1.938", "Mo -3.756 1.938 -0.66", "Al 3.851 -1.876 -0.692", "Al -3.851 0.692 1.876", "Mo 2.451 3.137 1.801", "Mo -2.451 -1.801 -3.137", "Mo 0 3.135 -3.135", "Mo 1.231 -0.549 4.252", "Mo -1.231 -4.252 0.549"]}, "C bound to a vacancy on the Al site": {"place in the crystal, Å": [0.0, 0.0, 0.0], "nearest atoms, from there": ["C 0.438 -0.438 -0.438", "Mo 2.395 1.23 -0.008", "Mo 0.008 -2.395 1.23", "Mo -1.23 -0.008 -2.395", "Mo 1.205 0.004 2.414", "Mo -0.004 2.414 -1.205", "Mo -2.414 -1.205 0.004", "Mo -0.016 2.447 1.236", "Mo 1.242 -0.012 -2.444", "Mo 2.444 -1.242 -0.012", "Mo 0.012 -2.444 -1.242", "Mo -1.236 0.016 2.447", "Mo -2.447 1.236 0.016", "Al 2.465 2.47 2.465", "Al -2.47 2.465 -2.465", "Al -2.465 -2.465 2.47", "Al 2.474 2.462 -2.474", "Al 2.474 -2.474 2.462", "Al -2.462 -2.474 -2.474", "Al -2.48 2.48 2.48", "Al 2.488 -2.488 -2.488", "Mo 3.692 -0.004 2.466", "Mo 0.004 2.466 -3.692", "Mo -2.466 -3.692 -0.004", "Mo 2.47 3.705 -0.001", "Mo 0.001 -2.47 3.705", "Mo -3.705 -0.001 -2.47"]}, "C bound to a vacancy on the Mo site": {"place in the crystal, Å": [1.237, 0.0, 2.473], "nearest atoms, from there": ["C -0.284 0.91 0.574", "Mo -2.199 0.034 -0.019", "Mo 2.305 -0.029 -0.018", "Al -1.212 -0.02 2.443", "Al 1.183 -2.461 -0.017", "Al 1.21 2.465 -0.032", "Al -1.176 -0.038 -2.493", "Mo 1.174 1.24 2.411", "Mo -1.219 2.438 -1.229", "Mo 1.254 -1.27 2.481", "Mo -1.258 -2.511 -1.236", "Mo 1.275 -1.24 -2.521", "Mo 1.279 1.234 -2.536", "Mo -1.26 -2.545 1.239", "Mo -1.251 2.575 1.301", "Al 3.679 0.011 2.44", "Al -3.684 2.445 0.017", "Al -3.699 -2.446 -0.002", "Al 3.715 0 -2.463", "Mo -3.665 1.224 -2.452", "Mo 3.674 2.479 1.223", "Mo 3.679 -2.469 1.228", "Mo -3.685 -1.233 2.468", "Mo -3.684 -1.239 -2.468", "Mo 3.686 -2.47 -1.241", "Mo -1.212 2.457 -3.71"]}}, "run_times": ["r²SCAN relaxation of the perfect crystal in our DFT code (8 atoms): 12 s on 8 vCPUs (AMD EPYC).", "r²SCAN relaxations from several starts, without symmetry, in our DFT code, 3 runs (64 to 65 atoms): 1,312 to 4,992 s each on 16 vCPUs (Intel Xeon, Intel Xeon 6975P-C).", "r²SCAN search for lower electronic states in our DFT code, 3 runs (64 to 65 atoms): 319 to 1,243 s each on 16 vCPUs (AMD EPYC, Intel Xeon).", "PBEsol stresses of the perfect crystal, for its volume, in our DFT code (8 atoms): 11 s on 8 vCPUs (AMD EPYC).", "PBEsol search for lower electronic states in our DFT code, 3 runs (64 to 65 atoms): 414 to 806 s each on 16 vCPUs (Intel Xeon).", "RPBE stresses of the perfect crystal, for its volume, in our DFT code (8 atoms): 11 s on 8 vCPUs (AMD EPYC).", "RPBE search for lower electronic states in our DFT code, 3 runs (64 to 65 atoms): 204 to 421 s each on 16 vCPUs (AMD EPYC, Intel Xeon Platinum 8488C).", "r²SCAN relaxation in our DFT code, in which at least one calculation stopped for want of memory, 3 runs: 264 to 1,164 s each on 16 vCPUs (Intel Xeon).", "r²SCAN relaxation in our DFT code, 3 runs (216 to 217 atoms): 24 to 44 s each on one H100.", "r²SCAN residual resistivity in our DFT code, 7 runs (64 to 217 atoms): 113 to 904 s each on 16 vCPUs (AMD EPYC, AMD EPYC 9755, Intel Xeon).", "PBEsol residual resistivity in our DFT code, 2 runs (216 to 217 atoms): 377 to 1,160 s each on 16 vCPUs (AMD EPYC, Intel Xeon).", "RPBE residual resistivity in our DFT code, in which at least one calculation stopped for want of memory, 2 runs: 225 to 705 s each on 16 vCPUs (Intel Xeon, Intel Xeon 6975P-C).", "RPBE residual resistivity in our DFT code, 2 runs (216 to 217 atoms): 27 to 33 s each on one H100.", "LAK stresses of the perfect crystal, for its volume, in our DFT code (8 atoms): 19 s on 8 vCPUs (AMD EPYC).", "LAK residual resistivity in our DFT code, in which at least one calculation stopped for want of memory, 3 runs: 150 to 608 s each on 16 vCPUs (Intel Xeon 6975P-C, Intel Xeon Platinum 8488C).", "LAK residual resistivity in our DFT code, 3 runs (216 to 217 atoms): 29 to 41 s each on one H100.", "r²SCAN single point on the perfect supercell in our DFT code, 2 runs (64 to 216 atoms): 9 to 62 s each on 16 vCPUs (AMD EPYC).", "PBEsol single point on the perfect supercell in our DFT code (216 atoms): 30 s on 16 vCPUs (AMD EPYC).", "RPBE single point on the perfect supercell in our DFT code (216 atoms): 44 s on 16 vCPUs (AMD EPYC).", "r²SCAN stresses of the perfect crystal, for its volume, in our DFT code (8 atoms): 13 s on 8 vCPUs (AMD EPYC).", "r²SCAN relaxation in our DFT code (216 atoms): 1,198 s on 16 vCPUs (Intel Xeon).", "RPBE residual resistivity in our DFT code (216 atoms): 671 s on 16 vCPUs (Intel Xeon).", "r²SCAN residual resistivity in our DFT code, in which at least one calculation stopped for want of memory: 460 s on 16 vCPUs (Intel Xeon Platinum 8488C).", "r²SCAN residual resistivity in our DFT code (216 atoms): 37 s on one H100.", "PBEsol residual resistivity in our DFT code, in which at least one calculation stopped for want of memory: 283 s on 16 vCPUs (Intel Xeon 6975P-C).", "PBEsol residual resistivity in our DFT code (216 atoms): 29 s on one H100."]}